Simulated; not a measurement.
{"formula": "ZrPtSn", "space_group": "F-43m", "property": "surface energy and band edges", "of": {"face": "(1 0 0)", "termination": "half a plane of Pt, with ZrSn at 1.59 Å beneath it as cut"}, "method": {"name": "r²SCAN on a slab, with HSE06 for the band edges that are marked so", "program": "dft", "known_error": "In our tests on ten faces, ionisation energies were on average 0.4 eV off in HSE06 and 0.8 in r²SCAN, and up to 1.1 and 1.7 too low (MgO), and seven faces' affinities 0.3 and 0.4 eV off on average, and up to 0.9 and 1.2; the surface energy is untested."}, "notes": ["The band edges given are the crystal's own.", "The surface stress is rough: in our test on one face of a metal, it went from 0.8 to 1.9 N/m with the mesh and the thickness.", "The cut leaves half of one plane on each side, and a face that ends in a whole plane can have very different values.", "The cut breaks 9.8 Pt–Sn (2.76 Å), 9.8 Zr–Pt (2.76 Å) and 9.8 Zr–Sn (3.19 Å) bonds per nm², for the two new faces together.", "The slab is bare and stoichiometric. A learned potential (PET-OMat) chose its cut and starting positions, from which r²SCAN relaxed it, with its middle held. A reconstruction may have been missed.", "The remaining notes are on the crystal's structure and ground state.", "In an intermetallic compound, boride, carbide or silicide of a transition metal, the gap in r²SCAN can be too wide as well as too narrow.", "With spin–orbit coupling a gap in r²SCAN is usually too narrow, so it needn't be nearer the real one than the gap without."], "caution": "Some of these results are doubtful; see the notes after them.", "values": {"surface_energy_J_per_m2": 1.94, "ionisation_energy_eV": 4.69, "electron_affinity_eV": 3.57, "ionisation_energy_hse06_eV": 4.78, "electron_affinity_hse06_eV": 3.47, "work_function_eV": 3.94, "gap_at_face_eV": 0.0, "tensile_surface_stress_averaged_over_directions_N_per_m": 1.5, "outer_atoms_move_out_from_slab_middle_A": {"Pt": -0.37}}, "structure": {"cell": {"a": 6.378}, "sites": [["Zr", "4a", 0, 0, 0], ["Pt", "4c", 0.25, 0.25, 0.25], ["Sn", "4b", 0.5, 0.5, 0.5]], "relaxed_in": "r²SCAN", "starting_structure": "a calculated one from the Materials Project", "slab": {"atoms": 42, "thickness_A": 22.3, "surface_cell": {"a": 6.38, "b": 6.38, "gamma": 90.0}}}, "ground_state": {"method": "r²SCAN", "program": "dft", "energy_above_hull_meV_per_atom": 0, "magnetic_order": "none"}, "notes_on_the_results": {"notes": ["The face has states of its own at the Fermi level. Moments or a larger reconstruction could open a gap and lower the energy.", "HSE06 was run on a mesh that is coarse for a slab with no gap, so its band edges are less sure.", "The values leave out spin–orbit coupling, which takes the crystal's gap from 1.12 to 0.98 eV, and can move both band edges.", "Another cut of this face gives 2.02 J/m², as the mean of its two sides."]}, "run_times": {"this_property": ["The learned potential PET-OMat, first guess at the structure, which DFT may not use (3 atoms): 11 s on 4 vCPUs (AMD EPYC).", "The learned potential PET-OMat, screening and relaxations of candidate slabs, 3 runs (at most 128 atoms): from 28 s (1 face) to 96 s (8 faces) on 16 vCPUs (AMD EPYC), summing to 2.7 min.", "r²SCAN single point, 16 runs: from 5 s (3 atoms, 175 k-points) to 2.7 min (21 atoms, 108 k-points, cell with vacuum) on 4 vCPUs, summing to 9.1 min.", "r²SCAN single point, 5 runs (cell with vacuum): from 26 s (15 atoms, 144 k-points) to 71 s (30 atoms, 108 k-points) on 16 vCPUs (AMD EPYC), summing to 3.6 min.", "r²SCAN relaxation in a fixed cell, 5 runs (cell with vacuum): from 20 s (12 atoms, 16 k-points, 5 steps) to 1.8 min (21 atoms, 48 k-points, 4 steps) on 4 vCPUs (Intel Xeon), summing to 5.0 min.", "r²SCAN relaxation in a fixed cell, 5 runs (cell with vacuum): from 10 s (18 atoms, 25 k-points, 5 steps) to 48 s (30 atoms, 48 k-points, 4 steps) on 16 vCPUs (AMD EPYC), summing to 2.7 min.", "r²SCAN single point with band energies, 4 runs (cell with vacuum): from 12 s (18 atoms, 49 k-points, bands at 12 k-points) to 87 s (30 atoms, 108 k-points, bands at 22 k-points) on 16 vCPUs (AMD EPYC), summing to 3.5 min.", "r²SCAN single point with band energies, 2 runs (3 atoms, bands at 1 k-point): 5 s (6×6×6 k-mesh) and 5 s (5×5×5 k-mesh) on 4 vCPUs (AMD EPYC).", "HSE06 single point (3 atoms, 6×6×6 k-mesh): 8 s on 16 vCPUs (AMD EPYC).", "HSE06 single point, 4 runs (cell with vacuum): from 21 s (12 atoms, 16 k-points) to 91 s (21 atoms, 20 k-points) on 16 vCPUs (AMD EPYC), summing to 3.8 min.", "Together these used 5.3 vCPU-hours.", "These runs were for 4 cuts of its faces together."]}}